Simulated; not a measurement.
{"formula": "Co7Ni2", "space_group": "P-31m", "property": "plasma frequency and Fermi velocity", "method": {"name": "r²SCAN", "program": "The DFT code and BoltzTraP2 26.3.1", "known_error": "In our tests on 28 metals, its plasma frequencies missed the measured ones by 13% in the median and were mostly too high, most of all in the magnets Fe and FeSn, at 1.7 and 2.6 times the measured."}, "notes": ["BoltzTraP2 interpolated the bands from 257 irreducible k-points. The sums over the Fermi surface are at 300 K, without spin–orbit coupling. The plasma frequency is Drude's, unscreened. All electrons are taken to have one mean free path λ, which isn't calculated. Correlations that make electrons heavier are left out.", "These are the figures of the magnetic order that is given, and can change much with that order.", "The remaining notes are on the crystal's structure and ground state.", "r²SCAN puts the magnetic metals Cr, Fe and Co too low in energy beside many of their compounds, so one that has been made can seem unstable, most of all where that element is among its competing phases.", "r²SCAN can give a metal moments that are too large, or that the real one lacks, and can choose the wrong order."], "structure": {"cell": {"a": 4.281, "c": 6.063}, "sites": [["Co", "1a", 0, 0, 0], ["Co", "6k", 0.3342, 0, 0.3345], ["Ni", "2c", "1/3", "2/3", 0]], "relaxed_in": "r²SCAN", "starting_structure": "a calculated one from the Alexandria database"}, "values": {"plasma_frequency_eV": 6.5, "rms_fermi_velocity_1e5_m_per_s": 4.45, "resistivity_times_mean_free_path_1e-16_ohm_m2": 7.49, "lowest_plasma_frequency_eV": 6.46, "highest_plasma_frequency_eV": 6.51, "resistivity_times_mean_free_path_along_best_axis_1e-16_ohm_m2": 7.48, "resistivity_times_mean_free_path_along_worst_axis_1e-16_ohm_m2": 7.52, "spin_polarisation_of_current_percent": 69}, "ground_state": {"method": "r²SCAN", "program": "dft", "energy_above_hull_meV_per_atom": 32, "magnetic_order": "ferromagnetic"}, "notes_on_the_results": {"notes": ["The plasma frequency is 6.51 eV in the ab plane and 6.46 along c, with a root mean square of 6.50.", "The resistivity times λ is 7.48 × 10⁻¹⁶ Ω m² in the ab plane and 7.52 along c, with a harmonic mean of 7.49.", "The mean plasma frequency is 5.97 eV for the majority spin and 2.57 eV for the minority spin, which add in squares. In these sums the two spins have 0.13 and 0.74 states per eV and atom, with root-mean-square velocities of 10.6 and 1.91 × 10⁵ m/s. With one relaxation time, the current's spin polarisation is 69%, in favour of the majority spin."]}, "run_times": {"this_property": ["r²SCAN single point with band energies, 3 runs (9 atoms, 1,152 k-points, spin-polarised): from 15 s (bands at 110 k-points) to 26 s (bands at 257 k-points) on 16 vCPUs (AMD EPYC), summing to 64 s.", "BoltzTraP2, band interpolation and Boltzmann transport, 2 runs (9 atoms, 14 bands): 29 s (257 irreducible k-points) and 30 s (110 irreducible k-points) on 4 vCPUs (AMD EPYC).", "Together these used 21 vCPU-minutes."]}}